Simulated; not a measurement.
{"formula": "InTaO4", "space_group": "P2/c", "property": "point defect", "of": {"defect": "Ta on In's site"}, "method": {"name": "HSE06 supercell at one k-point, with the atoms held where r²SCAN left them after a search in PBEsol, and corrected for its size", "program": "VASP 6.6.1, with our DFT code for the band gap and the permittivities, and pydefect 0.10.1 for the correction", "known_error": "This sort of defect wasn't checked systematically, but donors' levels deeper than 0.1 eV were 0.3 eV from measured ones on average, and anion vacancies' 0.5 eV."}, "notes": ["Charges from +2 to −2 were calculated, in a supercell of 96 atoms whose images lie 11.3 Å apart. There, at one mean-value k-point, away from Γ, VASP relaxed 16 defect structures with PBEsol, and then, with r²SCAN, the best at each charge that the defect held. A relaxation stops, often at its first step in the second functional, once it is predicted to gain under 4 meV more in the first or 8 meV in the second, and that gain is counted. One that runs out of steps may have up to 50 meV left. The size correction (after Kumagai and Oba) uses a static permittivity of 15 to 21 by axis.", "VASP then ran HSE06 on four of the defect's structures and on the perfect cell, with the atoms held. Those are the states that were stable in r²SCAN or might become so, and the hybrid hasn't tested any other charge. The valence-band top is the perfect cell's highest level, moved by r²SCAN's step from its k-point to the true top, and the gap of 5.3 eV is HSE06's by our DFT code. These values leave out spin–orbit coupling, which hardly changes the ground state's gap.", "Where Ta has a partly filled d or f shell, its levels are less sure, since its structures and spins are r²SCAN's, and a hybrid too can misplace such a shell.", "Each charge's spin was chosen in PBEsol, at a k-point that splits degenerate levels, so a higher one may be the true one. Only the nearest neighbours are listed, so longer bonds may be left out.", "In such a compound of Ta, HSE06's gap may be too wide as well as too narrow, and the levels' depths err with it.", "The remaining notes are on the crystal's structure and ground state.", "In a wide-gap oxide of Ti, V, Nb, Ta, Mo or W, the gap in r²SCAN is typically 0 to 15% below the measured edge of absorption, by our tests."], "structure": {"cell": {"a": 4.842, "b": 5.799, "c": 5.168, "beta": 91.31}, "sites": [["In", "2e", 0, 0.1771, 0.25], ["Ta", "2f", 0.5, 0.6732, 0.25], ["O", "4g", 0.2404, 0.1202, 0.5993], ["O", "4g", 0.2856, 0.397, 0.0633]], "relaxed_in": "r²SCAN", "starting_structure": "a measured one from the Crystallography Open Database"}, "values": {"host_band_gap_eV": 5.3, "stable_charges": [2, 1, 0], "transition_levels": [{"charges": "+2/+1", "above_valence_band_eV": 4.41, "below_conduction_band_eV": 0.89}, {"charges": "+1/0", "above_valence_band_eV": 4.96, "below_conduction_band_eV": 0.34}]}, "ground_state": {"method": "r²SCAN", "program": "our DFT code", "energy_above_hull_meV_per_atom": 0, "magnetic_order": "none"}, "notes_on_the_results": {"notes": ["As the Fermi level rises through the gap, the defect's charge goes from +2 to +1, then 0. (+2/+1) lies 4.41 eV above the valence-band top and 0.89 eV below the conduction-band bottom. (+1/0) lies 4.96 eV above the valence-band top and 0.34 eV below the conduction-band bottom. No negative state was found to be stable in the gap (though the crossing (0/−1) lies only 0.15 eV inside the conduction band).", "Counting from the valence-band top, the study from r²SCAN's energies, in the same gap, has (+2/+1) at 4.41 eV; (+1/0) at 4.81 eV.", "At a charge of +2, it has 6 O at 1.95 to 2.12 Å, where In had 6 O at 2.13 to 2.23 Å. At a charge of +1, with one unpaired electron and 68% of the atoms' spin on one Ta, it has 6 O at 1.97 to 2.11 Å, where In had 6 O at 2.13 to 2.23 Å. At a charge of 0, with two unpaired electrons and 53% of the atoms' spin on one Ta, it has 6 O at 2.04 to 2.11 Å, where In had 6 O at 2.13 to 2.23 Å."]}, "run_times": {"this_property": ["Our DFT code, r²SCAN single point (12 atoms, 72 k-points): 6 s on 4 vCPUs (AMD EPYC 9R45).", "Our DFT code, HSE06 single point with band energies (12 atoms, 36 k-points, bands at 8 k-points): 49 s on 16 vCPUs (AMD EPYC).", "Our DFT code, r²SCAN single point with band energies (12 atoms, 128 k-points, bands at 4 k-points): 11 s on 4 vCPUs (AMD EPYC).", "Our DFT code, r²SCAN DFPT Γ-point phonons, permittivity and Born charges with their ground state (12 atoms, 72 k-points, further k-points of its own for the field's response): 18 s on 16 vCPUs (AMD EPYC).", "pydefect, finite-size charge corrections, 17 runs: 2 to 3 s each on 4 vCPUs (AMD EPYC), summing to 43 s.", "Its runs, timed or not, include those on the perfect crystal, and the semilocal search for the defect's structures."]}}